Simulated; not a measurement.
{"formula": "Fe8Ge", "space_group": "I4/mmm", "property": "relaxed structure and formation energy", "method": {"name": "r²SCAN", "program": "dft", "known_error": "On magnetic metals in our tests, it missed measured formation enthalpies by 0.08 eV per atom and volumes by 2% on average. Its competing phases and elements may have used any of our builds. Put on one zero, their energies agreed within 0.13 meV per atom in nine of ten, but about one magnetic run in fifty ended in another state."}, "notes": ["A learned potential took the relaxation's first steps, and DFT finished it. No distortion of lower symmetry was looked for, except any that an order of spins or orbitals brings, so the crystal may be unstable against one.", "The hull is built from a list of measured and predicted phases of these elements, in the same method. Most of those were relaxed by a learned potential and then loosely by DFT, which in a few left the potential's cell as it was.", "In our tests the cohesive energies of 22 transition metals missed by 0.4 eV per atom on average, and a compound carries its elements' errors in proportion.", "The states at the Fermi level are averaged over about 0.1 eV.", "A label such as Fe1 counts that element's sites, in the structure's order.", "The formation energy is relative to ferromagnetic bcc Fe and diamond Ge.", "Our list of phases has no other structure of this formula, so none was compared.", "r²SCAN puts the magnetic metals Cr, Fe and Co too low in energy beside many of their compounds, so one that has been made can seem unstable, most of all where that element is among its competing phases. In our tests, the formation energies of CoSb, Co₂P, Zr₂Co, HfCo₂, FeGe, FeSi and Cr₃Si lay about 0.1 to 0.2 eV per atom above measured ones, but those of Pt's alloys with Cr or Fe (CrPt₃, FePt, FePt₃ and Fe₃Pt) lay about as far below.", "r²SCAN can give a metal moments that are too large, or that the real one lacks, and can choose the wrong order."], "caution": "Some of these results are doubtful; see the notes after them.", "structure": {"cell": {"a": 7.402, "c": 3.977}, "sites": [["Fe", "8h", 0.3347, 0.3347, 0], ["Fe", "8i", 0.3325, 0, 0], ["Ge", "2a", 0, 0, 0]], "relaxed_in": "r²SCAN", "before_relaxation": {"source": "a calculated one from the Alexandria database", "space_group": "I4/mmm", "cell": {"a": 7.4, "c": 3.912}, "sites": [["Fe", "8h", 0.3347, 0.3347, 0], ["Fe", "8i", 0.3326, 0, 0], ["Ge", "2a", 0, 0, 0]]}}, "values": {"formation_energy_eV_per_atom": 0.035, "energy_above_hull_meV_per_atom": 87, "cohesive_energy_eV_per_atom": 4.54, "band_gap_eV": 0.0, "states_at_fermi_level_per_eV_per_atom": 0.69, "unenhanced_sommerfeld_coefficient_mJ_per_K2_per_mol_of_atoms": 1.64, "density_g_per_cm3": 7.92, "volume_Å3_per_atom": 12.11, "magnetic_order": "ferromagnetic", "kind_of_order_is_decided_in_this_method": true, "net_moment_μB_per_formula_unit": 21.27, "dimensions_of_bonding": 3, "is_polar": false, "nearest_neighbours_Å": {"Fe–Fe": 2.45, "Fe–Ge": 2.46}, "neighbours": {"Fe1": "10 Fe at 2.45 to 2.66 Å and 2 Ge at 2.64 Å [cuboctahedron]", "Fe2": "1 Ge at 2.46 Å and 11 Fe (3 at 2.48, 4 at 2.64 and 4 at 2.65 Å) [cuboctahedron]", "Ge": "12 Fe (4 at 2.46 and 8 at 2.64 Å) [cuboctahedron]"}, "shortest_distances_of_other_pairs_Å": {"Ge–Ge": 3.98}, "lowest_mixture_of_other_formulas": [{"formula": "Fe9Ge", "space_group": "C2/m", "share_of_atoms": 0.926, "formation_energy_eV_per_atom": -0.05, "structure_is_by_analogy": true}, {"formula": "Fe3Ge", "space_group": "Pm-3m", "share_of_atoms": 0.074, "formation_energy_eV_per_atom": -0.075, "structure_is_from": "the Materials Project"}], "energy_above_that_mixture_meV_per_atom": 87}, "notes_on_the_results": {"notes": ["In a separate calculation of its elastic constants at 0 K, a strain lowered the structure's energy, so it came out mechanically unstable. These values are for it undistorted."]}, "run_times": {"relaxation_and_ground_state": ["The learned potential PET-OMat, first guess at the structure, which DFT may not use (9 atoms): 8 s on 4 vCPUs (Intel Xeon).", "r²SCAN single point, 13 runs: from 5 s (9 atoms, 81 k-points, spin-polarised) to 91 s (9 atoms, 900 k-points, spin-polarised) on 4 vCPUs, summing to 6.0 min.", "r²SCAN single point, 4 runs (spin-polarised): from 5 s (18 atoms, 250 k-points, light settings) to 28 s (36 atoms, 200 k-points) on 16 vCPUs (AMD EPYC), summing to 63 s.", "r²SCAN relaxation, 3 runs (spin-polarised): from 13 s (18 atoms, 180 k-points, 8 steps) to 38 s (36 atoms, 5×5×5 k-mesh, 6 steps) on 16 vCPUs (AMD EPYC), summing to 66 s.", "r²SCAN relaxation, 3 runs (spin-polarised): from 58 s (9 atoms, 1,029 k-points, 5 steps) to 2.2 min (18 atoms, 192 k-points, 2 steps) on 4 vCPUs, summing to 5.0 min.", "r²SCAN relaxation (9 atoms, 360 k-points, spin-polarised, 8 steps): 5 s on one H100 GPU.", "r²SCAN single point with band energies (9 atoms, 1,029 k-points, bands at 229 k-points, spin-polarised): 34 s on 4 vCPUs (AMD EPYC 9R45).", "Together these used 81 vCPU-minutes and 5 s of an H100."]}}